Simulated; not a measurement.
{"formula": "Sr2Mn(BO3)2", "space_group": "C2/m", "property": "refractive index and optical absorption", "method": {"name": "r²SCAN+U by independent particles, moved to HSE06's gap, without excitons, local fields, phonons or spin–orbit coupling", "program": "dft", "known_error": "We have no test on magnets, and in our tests on 54 other crystals with direct gaps over 1.2 eV, it missed the refractive index measured below the gap by 3% on average."}, "notes": ["In a magnet one shift for all transitions is crude, and those within an ion's own shell, which colour many such crystals, are missing.", "The onsets share the error of HSE06's gap. We have no test on such salts of divalent manganese, and in our tests on ten ionic halides without moments, to which it gave 4 to 6 eV, HSE06 was 1.1 to 2.6 eV narrower than the measured band gap.", "The remaining notes are on the crystal's structure and ground state.", "In our tests on oxides of divalent Mn or Ni, the gap in r²SCAN with a U was mostly too narrow, by up to 1.8 eV.", "r²SCAN+U can choose the wrong magnetic order, or give one to a crystal that really has none."], "structure": {"cell": {"a": 9.175, "b": 5.186, "c": 6.234, "beta": 118.79}, "sites": [["Sr", "4i", 0.2074, 0, 0.6875], ["Mn", "2a", 0, 0, 0], ["B", "4i", 0.4449, 0, 0.2434], ["O", "4i", 0.2765, 0, 0.1573], ["O", "8j", 0.0322, 0.2708, 0.283]], "relaxed_in": "r²SCAN+U (U = 1.7 eV on Mn)", "starting_structure": "a calculated one from the Open Quantum Materials Database"}, "values": {"refractive_index_at_long_wavelengths": 1.76, "electronic_permittivity": 3.1, "refractive_index_at_589_nm": 1.78, "refractive_index_at_589_nm_by_polarisation": {"at 13° from c": 1.74, "along b": 1.79, "at 16° from a": 1.81}, "birefringence_at_long_wavelengths": 0.062, "birefringence_at_589_nm": 0.065, "abbe_number": 55, "onset_of_direct_absorption_at_1_per_μm_eV": 5.59, "onset_above_band_gap_eV": 0.77, "onset_of_direct_absorption_at_10_per_μm_eV": 6.61, "direct_absorption_at_589_nm_per_μm": 0, "efficiency_of_an_ideal_solar_cell_0.5_μm_thick_by_direct_absorption_percent": 0.0}, "ground_state": {"method": "r²SCAN+U", "program": "dft", "energy_above_hull_meV_per_atom": 0, "magnetic_order": "antiferromagnetic"}, "notes_on_the_results": {"notes": ["Every transition is moved up by 0.92 eV, which makes the least direct gap 4.83 eV, as in HSE06. That is also its band gap, to within 0.02 eV.", "The transition across r²SCAN+U's least direct gap is forbidden or nearly so: its Kane energy 2|p|²/m is under 0.01 eV. The first transition at that point whose mean Kane energy is 1 eV or more lies 1.75 eV higher.", "Direct absorption that is under 1 per μm, but can still matter in a thick piece, begins at the least direct gap of 4.83 eV.", "Some polarisation reaches 1 per μm at 5.47 eV, and at 5.86 eV all of them do, a spread of 0.38 eV. The first polarisation lies at 46° from c and the last at 50° from c, 29° apart.", "Up to 12 eV, the mean ε₂, smoothed, has a peak of 4.0 at 10.3 eV."]}, "run_times": {"this_property": ["HSE06 single point with band energies (22 atoms, 18 k-points, bands at 6 k-points, spin-polarised): 34 s on 16 vCPUs (AMD EPYC).", "r²SCAN+U single point with independent-particle optics, 2 runs (22 atoms, 144 k-points, spin-polarised): 38 s (1 k-point for the optics, 66 empty bands) and 31 min (90 empty bands) on 16 vCPUs (AMD EPYC).", "Together these used 8.5 vCPU-hours."]}}